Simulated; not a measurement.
{"film": "amorphous In–Ga oxide (In:Ga = 1:2)", "defect": "an oxygen vacancy", "series": "Oxygen vacancies in amorphous In–Ga oxide (In:Ga = 1:2), from site to site", "method": "Plane-wave PAW DFT in our DFT code, at the one k-point (¼, ¼, ¼) and at the film's own fixed lattice. r²SCAN found the structures, with the middle of a smooth cutoff at 330 eV in the searches and then at 540 eV. HSE06, DD-PBE0 and HISS are single points at those structures, at 510 eV. DD-PBE0 has 1/ε∞ = 0.284 of exact exchange, by the film's calculated ε∞, and HISS is a double range-separated hybrid. An even number of electrons was relaxed without spin, and then tested for a lower magnetic state in r²SCAN, but in the hybrids only at saddles with a narrow gap. \"HSE06, relaxed\" is no single point, but has each structure converged again in HSE06. At each charge DFT relaxed starting structures about the site, and for a full shell that stayed there a learned potential proposed more. The lowest form at the site was taken, which needn't be the lowest in the cell. Where hops were searched, it then settled, step by step, into any lower minimum that it reaches with its electrons kept, either over less than 0.2 eV or, if that minimum is no hop away, by a way no higher than its lowest hop. Values are for the settled form unless they say otherwise. A vacancy lies at that O site of the perfect film which is left over when all O are matched to those by the least movement, so it can move while trapped electrons stay on some of the same metals. An ionised one often settles at another site, and its main level then includes that move. Annealing, which wasn't done, would let an ionised one find lower sites and the glass close up further about it, and so raise its levels. A formation energy has the Fermi level at the conduction edge, counts O from ½O₂ and H from ½H₂ at rest, and has Kumagai and Oba's correction for a charge's images. A level (q/q′) is the Fermi level at which those charges tie. Levels are counted from the same method's conduction edge in the perfect cell, with its atoms at rest, so a negative one is in the gap and a positive one in the band. That edge is at Γ, from a 2×2×2 mesh. Electrons that spread over more than a quarter of the atoms are the band's, and give no value. Atoms' shares and charges, lengths and harmonic wavenumbers are r²SCAN's. A free energy adds the ideal gas and three modes for each atom that comes or goes, and no other change in the film's vibrations or edges. To see whether the glass itself had relaxed, each full shell's form was undone, with any missing O put back in the best of up to 25 holes. A form one hop away wasn't, and may include such a gain. It's the end of one of the lowest few hops, and others may end lower. In, Ga and Zn count as bonded to O within 2.65, 2.35 and 2.5 Å, and to H within 2.45, 2.2 and 2.25. A bond to O is broken or made if it passes that by 0.15 Å on both sides. Coordinates are in Å from the O, the vacant site, the H or the middle of two H.", "film's_making": "The film is modelled by 8 cubic, periodic and stoichiometric cells of 180 atoms, with no surface and no hydrogen of their own. A learned potential cooled each from a melt, at 10 K/ps from 1,900 to 700 K, at no pressure. r²SCAN relaxed the cells to zero pressure, though a cube keeps a shear stress of about 1 GPa, and aged them: it put a vacancy (neutral, and +2) or a proton at each O, or a hydride beside each metal atom, relaxed, undid that and relaxed again, and kept any form that was over 0.04 eV lower with no O–O or metal–metal bond. A wider search can still find lower ones. A sputtered or ALD film isn't made so, and its structure may differ.", "known_errors": "At 34 sites r²SCAN's search was repeated with twice the effort and another seed. Of their 60 forms, 49 kept their energy within 0.05 eV. Seven came out lower, by up to 0.4 eV (about 30% of r²SCAN's gap), and four higher, by up to 0.75. Forms in five compositions were relaxed again in cells eight times as large, in r²SCAN at the lower cutoff and with no new search. Some bare vacancies then gave their electrons to the band, and fell by 0.4 to 1.5 eV (30% of r²SCAN's gap or more), so the small cell can hold forms that a film wouldn't. They were all three neutral ones whose filled level lay within 0.3 eV of the conduction edge, three of 13 from there to 0.7, and seven of nine at +1 within 0.6, but none of 13 deeper forms. With electrons kept at the defect, 39 levels moved by 0.05 eV (root mean square; 4% of that gap), and 81 formation energies by 0.06, but 20 others, in which more than five atoms move over 0.5 Å, by 0.18 (15%). At the same structures, 16 r²SCAN levels differed in VASP by 0.04 eV, and 40 formation energies by 0.07 (root mean squares; 3 and 5% of the gap). From each method's conduction edge, 29 levels lay on average 0.57 eV higher in r²SCAN than in the RPA with G₀W₀'s edge, and 0.40 higher in HSE06 (19 and 14% of G₀W₀'s gap). DD-PBE0's and HISS's differed from the RPA's by 2 and 5% of it (root mean squares), though their gaps are 17% wider. Where the ionised vacancy barely stays at its site, how far it settles depends on the search. ", "lab_check": "We found no measured thermodynamic level or formation energy of this defect in an amorphous film, so those and their trends with composition are unchecked. In crystalline ZnO, each method makes the vacancy deep, with no stable +1 charge, as is observed. Its filled level's depth there was 32% (1.0 eV) less than its absorption peak's energy in HSE06, which misses our bar of 0.8 eV, and 9 to 11% less in DD-PBE0 and HISS. With no bar set, 53 neutral vacancies' filled levels in amorphous InGaZnO₄ were compared with the mean optical depths of states in two sorts of transistor, which were put down to vacancies only by comparison with DFT. On average HSE06's were 17 and 31% too shallow, DD-PBE0's 36 and 13% too deep, and HISS's within 15%. HSE06's gap of amorphous InGaZnO₄ is 21% under measured ones, and DD-PBE0's and HISS's are 8 to 9% over.", "cell": {"atoms": "In24 Ga48 O108", "side_Å": 13.18, "film's_density_g/cm³": 5.82}, "site": "cell 8, site 72 (InGa2), an O that was chosen at random, apart from its cell's others", "that_O_in_the_perfect_film": {"its_metals_(and_how_many_O_each_has)": "Ga at 1.85 Å (5 O), Ga at 1.89 Å (5 O), In at 2.13 Å (5 O)", "Bader_charge_e": -1.31, "electron's_potential_energy_over_the_mean_at_O_eV": -0.12, "atoms_within_3.5_Å_xyz": "O 0.00 0.00 0.00; Ga 0.04 -1.52 -1.05; Ga -0.83 0.23 1.68; In 0.28 2.03 -0.59; O -0.20 2.21 1.45; O -1.92 -1.25 -1.53; O 1.84 -2.02 -0.45; O -1.75 2.02 -1.39; O -1.60 -1.59 2.09; Ga -2.23 0.44 -2.19; O -2.53 0.98 1.74; O -0.37 -3.26 -0.30; O 0.46 -1.60 -2.87; O -0.09 0.12 3.42; O 0.85 2.01 -2.65"}, "cell's_gap_eV": {"r²SCAN": 1.74, "HSE06": 2.8, "DD-PBE0": 3.84, "HISS": 3.78, "HSE06, relaxed": 2.84}, "calculated_static_permittivity_in_the_correction": 12.8, "charges": [{"charge": "+2", "starting_structures": "26, of which 9 went to another place or bonding", "has_settled_at_another_O_site": {"its_metals_(and_how_many_O_each_has)": "Ga at 1.86 Å (5 O), Ga at 1.88 Å (5 O), In at 2.09 Å (6 O)", "Bader_charge_e": -1.27, "electron's_potential_energy_over_the_mean_at_O_eV": 0.66}, "from_the_chosen_site_Å": 5.14, "film's_change": {"furthest_move": "O by 2.54 Å", "move_over_0.5_Å": "3 O", "bonds_broken": "1 In–O and 3 Ga–O", "bonds_made": "1 In–O and 1 Ga–O"}, "atoms_within_3.5_Å_xyz": "O 0.93 -0.48 1.31; Ga 1.73 -1.00 -0.32; Ga -0.89 -0.59 1.76; O 0.52 -1.20 -1.73; In -1.51 -0.62 -1.48; O -2.22 -0.51 0.50; O -1.13 1.58 -1.41; O 2.82 0.45 -0.77; Ga 0.33 2.26 -2.32; O -1.23 0.66 3.04; O -0.82 -2.35 2.31; O 1.36 3.02 -1.03", "formation_energy_eV": {"r²SCAN": 1.77, "HSE06": 1.93, "DD-PBE0": 2.82, "HISS": 2.76, "HSE06, relaxed": 1.99}, "of_which_the_images'_correction_in_r²SCAN_eV": 0.45, "formation_energy_at_the_chosen_site,_before_it_settles_eV": {"r²SCAN": 4.33, "HSE06": 4.61, "DD-PBE0": 5.55, "HISS": 5.74, "HSE06, relaxed": 4.66}}, {"charge": "+1", "starting_structures": "6, of which 3 gave electrons to the conduction band", "trapped_electrons": {"of_the_highest_filled_level": "In with 4 O has 21% (and gains 0.34 e), Ga with 4 O has 19% (and gains 0.32 e)", "closest_of_those_metals": "In–Ga at 3.27 Å, against 3.59 in the perfect film"}, "film's_change": {"furthest_move": "O by 0.84 Å", "move_over_0.5_Å": "2 O", "bonds_broken": "1 In–O"}, "trapped_electrons'_Kohn–Sham_level_eV": {"r²SCAN": -0.92, "HSE06": -1.48, "DD-PBE0": -2.4, "HISS": -2.05, "HSE06, relaxed": -1.52}, "formation_energy_eV": {"r²SCAN": 4.53, "HSE06": 4.54, "DD-PBE0": 5.03, "HISS": 5.25, "HSE06, relaxed": 4.58}, "of_which_the_images'_correction_in_r²SCAN_eV": 0.11}, {"charge": "0", "starting_structures": "34, of which 2 gave electrons to the conduction band", "trapped_electrons": {"of_the_highest_filled_level": "In with 4 O has 20% (and gains 0.59 e), Ga with 4 O has 20% (and gains 0.59 e)", "closest_of_those_metals": "In–Ga at 2.74 Å, against 3.59 in the perfect film"}, "film's_change": {"furthest_move": "O by 0.75 Å", "move_over_0.5_Å": "1 O and 1 In", "bonds_broken": "1 In–O"}, "atoms_within_3.5_Å_xyz": "In 0.42 1.38 -0.69; Ga 0.14 -1.31 -1.10; O 0.17 1.56 1.44; Ga -0.96 0.31 2.15; O -1.90 -1.19 -1.46; O 1.89 -1.90 -0.35; O -1.72 1.98 -1.34; O -1.44 -1.52 2.22; O -0.29 -3.13 -0.31; Ga -2.24 0.45 -2.21; O -2.60 1.08 1.87; O 0.49 -1.73 -2.90; O 2.24 2.61 -0.24", "trapped_electrons'_Kohn–Sham_level_eV": {"r²SCAN": -1.12, "HSE06": -1.78, "DD-PBE0": -2.71, "HISS": -2.36, "HSE06, relaxed": -1.82}, "formation_energy_eV": {"r²SCAN": 3.89, "HSE06": 3.58, "DD-PBE0": 3.61, "HISS": 3.85, "HSE06, relaxed": 3.58}}], "level_(+2/0)_from_the_conduction_edge_eV": {"r²SCAN": 1.06, "HSE06": 0.82, "DD-PBE0": 0.39, "HISS": 0.55, "HSE06, relaxed": 0.79}, "stable_charge_at_the_conduction_edge,_before_any_hop": {"r²SCAN": "+2", "HSE06": "+2", "DD-PBE0": "+2", "HISS": "+2", "HSE06, relaxed": "+2"}, "those_methods_agree_on_it": true, "levels_with_every_charge_at_the_chosen_site_eV": {"(+2/0)": {"r²SCAN": -0.22, "HSE06": -0.52, "DD-PBE0": -0.97, "HISS": -0.94, "HSE06, relaxed": -0.54}, "(+2/+1)": {"r²SCAN": 0.2, "HSE06": -0.07, "DD-PBE0": -0.52, "HISS": -0.49, "HSE06, relaxed": -0.08}, "(+1/0)": {"r²SCAN": -0.65, "HSE06": -0.97, "DD-PBE0": -1.42, "HISS": -1.4, "HSE06, relaxed": -1.0}}, "correlation_energy_U_there,_the_second_electron's_level_less_the_first's_eV": {"r²SCAN": -0.85, "HSE06": -0.9, "DD-PBE0": -0.9, "HISS": -0.9, "HSE06, relaxed": -0.92}, "note_on_the_runs": "A run of rough relaxations has up to four, with the time of all and the steps of the longest.", "run_times": ["rough r²SCAN relaxations of a search, in our DFT code, 20 runs (179 to 180 atoms): 41 to 519 s each on 8 vCPUs (AMD EPYC).", "relaxations with a learned potential, and not DFT, 2 runs (179 atoms): 8 to 10 s each on one shared H100.", "rough r²SCAN relaxations of a search, in our DFT code, 7 runs (179 to 180 atoms): 121 to 429 s each on 4 vCPUs (AMD EPYC, Intel Xeon).", "r²SCAN relaxation and single point, in our DFT code, 5 runs (179 to 180 atoms): 181 to 398 s each on 8 vCPUs (AMD EPYC, Intel Xeon).", "single points in HSE06, DD-PBE0, HISS, with the search for lower states, in our DFT code, 4 runs (179 atoms): 43 to 176 s each on one H100.", "HSE06 relaxation and single point, in our DFT code, 4 runs (179 atoms): 23 to 61 s each on one H100.", "the molecule O₂ in each method, in our DFT code (2 atoms): 44 s on one H200.", "r²SCAN force constants by finite differences, in our DFT code (180 atoms): 199 s on 8 vCPUs (AMD EPYC).", "single points in HSE06, DD-PBE0, HISS, with the search for lower states, in our DFT code (180 atoms): 38 s on one H200.", "HSE06 relaxation and single point, in our DFT code (180 atoms): 19 s on one H200.", "single points in r²SCAN, HSE06, DD-PBE0, HISS, with the search for lower states, in our DFT code (180 atoms): 131 s on one H200.", "single points in HSE06, with the search for lower states, in our DFT code (180 atoms): 2,797 s on 32 vCPUs (Intel Xeon)."]}